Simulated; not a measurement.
{"formula": "Ag2MnSnTe4", "space_group": "I-42m", "property": "effective masses", "method": {"name": "r²SCAN+rVV10 without spin–orbit coupling or phonons, as the bare bands' conductivity masses, averaged over each edge's carriers at 300 K", "program": "The DFT code and BoltzTraP2 26.3.1", "known_error": "We have no test on magnets, whose masses depend strongly on the functional."}, "notes": ["A carrier's mass is the harmonic mean over directions.", "The distance to the next band is the least at one k-point, among the states within 0.1 eV of the edge.", "The masses are averaged over magnetic domains.", "The moments are held in their order, which a real crystal may have lost at 300 K. Another order, even of nearly the same energy, can halve or double a heavy mass.", "The remaining notes are on the crystal's structure and ground state.", "The ground state's band edges weren't searched for again with spin–orbit coupling, so its gap with that may be too wide. The ground state's two gaps alone don't show whether spin–orbit coupling has inverted the bands.", "Without a U, the gap in r²SCAN+rVV10 of a compound with moments on an open d shell can be several times too narrow.", "With spin–orbit coupling a gap in r²SCAN+rVV10 is usually too narrow, unless the bands are inverted, so it needn't be nearer the real one than the gap without.", "r²SCAN+rVV10 can choose the wrong magnetic order, or give one to a crystal that really has none."], "caution": "Some of these results are doubtful; see the notes after them.", "values": {"electron_mass_mₑ": 0.16, "electron_masses_by_direction_mₑ": {"in the ab plane": 0.15, "along c": 0.19}, "electron_density_of_states_mass_mₑ": 0.13, "effective_density_of_conduction_states_at_300_K_per_cm3": 1.2e+18, "distance_to_the_next_conduction_band_of_its_spin_eV": 1.02, "hole_mass_mₑ": 0.73, "hole_masses_by_direction_mₑ": {"in the ab plane": 0.71, "along c": 0.76}, "hole_density_of_states_mass_mₑ": 1.5, "effective_density_of_valence_states_at_300_K_per_cm3": 4.5e+19, "distance_to_the_next_valence_band_of_its_spin_eV": 0.01}, "structure": {"cell": {"a": 6.328, "c": 12.926}, "sites": [["Ag", "4d", 0, 0.5, 0.25], ["Mn", "2a", 0, 0, 0], ["Sn", "2b", 0, 0, 0.5], ["Te", "8i", 0.2464, 0.2464, 0.1252]], "relaxed_in": "r²SCAN+rVV10", "starting_structure": "a calculated one from the Materials Project"}, "ground_state": {"method": "r²SCAN+rVV10", "program": "dft", "energy_above_hull_meV_per_atom": 44, "magnetic_order": "antiferromagnetic"}, "notes_on_the_results": {"notes": ["Spin–orbit coupling, which is left out, takes much of r²SCAN+rVV10's gap, so the real masses may be far from these, and even several times lighter.", "The gap of these bands, 0.32 eV, is well under HSE06's, 0.77, so a light band's mass is probably too light.", "The real crystal may be a metal, without these band edges.", "The magnetic cell is twice as large as the crystal's primitive cell. That folds the bands, so the next band can be the same one, brought from another wavevector."]}, "run_times": {"this_property": ["r²SCAN+rVV10 single point with band energies, 6 runs (16 atoms, 256 k-points, spin-polarised): from 94 s (bands at 36 k-points) to 7.8 min (bands at 267 k-points) on 16 vCPUs (AMD EPYC), summing to 24 min.", "BoltzTraP2, band interpolation and Boltzmann transport (16 atoms, 8 bands, 782 irreducible k-points): 23 s on 4 vCPUs (Intel Xeon).", "Together these used 6.4 vCPU-hours."]}}